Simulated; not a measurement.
{"formula": "TiRh2P12", "space_group": "C2/c", "property": "electric field gradients and quadrupole couplings", "method": {"name": "r²SCAN", "program": "dft", "known_error": "In our tests on 74 crystals, none a known magnet or with a U, 83 quadrupole couplings lay typically 10% from the measured ones, but small ones can be far off, and in four salts with nearly degenerate d orbitals Fe's Mössbauer splittings were mostly 1.6 to 3 times too large."}, "notes": ["The gradients are for atoms at rest. Vzz is the tensor's principal value of largest size. A coupling is the size of eQVzz/h, for the isotope's tabulated quadrupole moment Q (Stone, IAEA, INDC(NDS)-0833, 2021). A site's number counts its element's sites in the structure's order.", "The gradients are those of the magnetic state, whose order, uneven filling of the orbitals or slight distortion can give a site a gradient or an asymmetry that the structure's symmetry forbids. Where it makes a site's atoms differ, the largest is given. An NQR line leaves out the hyperfine field of that order, which would split it.", "The remaining notes are on the crystal's structure and ground state.", "r²SCAN can give a metal moments that are too large, or that the real one lacks, and can choose the wrong order."], "caution": "Some of these results are doubtful; see the notes after them.", "values": {"sites": {"Ti": {"Vzz_1e21_V_per_m2": -1.79, "asymmetry": 0.49, "Vzz_axis": "at 53° to its shortest bond (to P)", "isotope": "49Ti", "quadrupole_coupling_size_MHz": 10.7, "highest_NQR_line_MHz": 2.23}, "Rh": {"Vzz_1e21_V_per_m2": 4.16, "asymmetry": 0.94}, "P1": {"Vzz_1e21_V_per_m2": -6.63, "asymmetry": 0.93}, "P2": {"Vzz_1e21_V_per_m2": -6.08, "asymmetry": 0.11}, "P3": {"Vzz_1e21_V_per_m2": -8.04, "asymmetry": 0.54}, "P4": {"Vzz_1e21_V_per_m2": -7.36, "asymmetry": 0.72}, "P5": {"Vzz_1e21_V_per_m2": -7.04, "asymmetry": 0.68}, "P6": {"Vzz_1e21_V_per_m2": -5.25, "asymmetry": 0.19}}}, "structure": {"cell": {"a": 16.895, "b": 5.794, "c": 10.923, "beta": 117.64}, "sites": [["Ti", "4e", 0, 0.1969, 0.25], ["Rh", "8f", 0.1696, 0.3212, 0.0522], ["P", "8f", 0.0228, 0.4593, 0.9209], ["P", "8f", 0.0647, 0.1444, 0.6721], ["P", "8f", 0.1118, 0.0587, 0.5076], ["P", "8f", 0.1518, 0.333, 0.2532], ["P", "8f", 0.1808, 0.3167, 0.8448], ["P", "8f", 0.2265, 0.3004, 0.5756]], "relaxed_in": "r²SCAN", "starting_structure": "a guess, made by putting other elements into another crystal's structure, and relaxing or resizing it with learned potentials"}, "ground_state": {"method": "r²SCAN", "program": "dft", "energy_above_hull_meV_per_atom": 25, "magnetic_order": "ferromagnetic"}, "notes_on_the_results": {"notes": ["At Rh, P1, P2, P3, P4, P5 and P6, a coarser mesh of k-points may change the gradient by up to a quarter, or by 0.04 × 10²¹ V/m² where it is small.", "Where the asymmetry is near 1, Vzz's sign and axis say little."]}, "run_times": {"this_property": ["r²SCAN single point with electric field gradients, 2 runs (30 atoms, spin-polarised): 51 s (108 k-points) and 94 s (225 k-points) on 16 vCPUs (AMD EPYC)."]}}